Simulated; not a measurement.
{"material": "amorphous Zr₀.₇B₀.₃O₁.₃₅N₀.₃₄ on 4H-SiC", "family": "amorphous insulators on GaN and silicon carbide", "design": {"channel": "4H-SiC", "host": "Zr", "guest": "B", "share": 0.3, "nitrogen": 0.2}, "what": "one periodic stack of amorphous Zr₀.₇B₀.₃O₁.₃₅N₀.₃₄ and 4H-SiC(0001), with two interfaces", "formula": "Zr28B12C120H24N16O62Si120", "method": "Quenched from the melt with the learned potential PET-MAD, and partly relaxed in r²SCAN with the channel's inner planes held. The barriers use this stack's line-up, HSE06 edges for the channel, and dielectric-dependent PBE0 edges for the vibrating glass. The channel is two mirrored halves, whose backs are capped with hydrogen and face each other across a gap.", "check_against_measurements": {"summary": "Barriers for holes were compared with 18 photoemission values from three groups, mostly of simple oxides on GaN. A change of insulator within one group's values was 0.63 eV off, against 1.03 eV for predicting no change, but among the metal oxides alone it was hardly better than predicting no change. Barriers for electrons failed the same check (1.6 eV off, no better than no change), and oxynitrides, the interface's own dipole and the other properties are unchecked.", "properties": {"barrier for holes": {"bar": "missed, with an error in a change of 0.63 eV, where 0.5 was allowed and predicting no change gives 1.03", "least_change_taken_as_resolved": "0.65 eV"}}, "failed": {"barrier for electrons": "an error in a change of 1.63 eV, against a bar of 0.50 and 1.60 for predicting no change"}}, "known_limit": "Against 12 measured cases on GaN and SiC, ten of this method's conduction edges were within about 0.8 eV, as often high as low. MgO's was about 3 eV too low, and that of an oxide of Al and Ti 1.5 eV too high. So a change in the barrier for electrons between insulators was no better than predicting none.", "caveats": ["By our own rule, a cell is partly crystallised if its cations' strongest Bragg peak is over half a perfect crystal's. Glassy ones have 0.15 to 0.4 of it, and some lie between.", "The hybrid's gaps of these glasses can miss those of real films by about 2 eV either way. Silica's is 9.9 eV against a measured 8.9 (Afanas'ev and Stesmans, 2000), and MgO's barriers on GaN are 2.3 eV for holes and 0.1 for electrons, against a measured 1.2 and 2.8 (Supardan and colleagues, 2019)."], "quench_ps": 13.8, "partly_crystallised": false, "strongest_bragg_peak_of_the_cations": 0.247, "barriers_ev": {"electrons": 0.232, "holes": 1.285}, "r2scan_gap_at_one_k_point_ev": 2.268, "largest_force_left_ev_angstrom": 0.442, "structure_from_learned_potential": {"lattice_angstrom": [[9.228, 5.328, 0.0], [-9.228, 5.328, 0.0], [0.0, 0.0, 44.644]], "sites_fractional": [["Si", 0.9997, 0.5035, 0.6137], ["Si", 0.1669, 0.8378, 0.6155], ["Si", 0.9964, 0.0036, 0.6137], ["Si", 0.1647, 0.3336, 0.6156], ["Si", 0.3327, 0.667, 0.616], ["Si", 0.3255, 0.1593, 0.6134], ["Si", 0.4955, 0.4923, 0.6162], ["Si", 0.6651, 0.8311, 0.6121], ["Si", 0.5025, 0.0071, 0.6118], ["Si", 0.6641, 0.3376, 0.6142], ["Si", 0.8305, 0.6732, 0.6137], ["Si", 0.8316, 0.1698, 0.6115], ["C", 0.1676, 0.6701, 0.6013], ["C", 0.3318, 0.9988, 0.5991], ["C", 0.1639, 0.1681, 0.5998], ["C", 0.333, 0.5007, 0.6016], ["C", 0.4989, 0.8342, 0.6005], ["C", 0.4943, 0.3291, 0.6002], ["C", 0.6606, 0.6624, 0.5996], ["C", 0.8295, 0.9998, 0.5992], ["C", 0.667, 0.1731, 0.5985], ["C", 0.8329, 0.5051, 0.6006], ["C", 0.9996, 0.8368, 0.6003], ["C", 0.0013, 0.3372, 0.5997], ["Si", 0.1671, 0.6674, 0.5581], ["Si", 0.3327, 0.9997, 0.5572], ["Si", 0.1663, 0.1673, 0.5576], ["Si", 0.3335, 0.5001, 0.5584], ["Si", 0.4993, 0.8328, 0.5576], ["Si", 0.4987, 0.3325, 0.5578], ["Si", 0.665, 0.6651, 0.5574], ["Si", 0.8328, 0.9997, 0.557], ["Si", 0.6666, 0.1683, 0.5569], ["Si", 0.8333, 0.501, 0.5578], ["Si", 0.0003, 0.834, 0.5578], ["Si", 0.0009, 0.3345, 0.5575], ["C", 0.1667, 0.5, 0.5435], ["C", 0.3333, 0.8333, 0.5435], ["C", 0.1667, 1.0, 0.5435], ["C", 0.3333, 0.3333, 0.5435], ["C", 0.5, 0.6667, 0.5435], ["C", 0.5, 0.1667, 0.5435], ["C", 0.6667, 0.5, 0.5435], ["C", 0.8333, 0.8333, 0.5435], ["C", 0.6667, 1.0, 0.5435], ["C", 0.8333, 0.3333, 0.5435], ["C", 0.0, 0.6667, 0.5435], ["C", 0.0, 0.1667, 0.5435], ["Si", 0.1667, 0.5, 0.501], ["Si", 0.3333, 0.8333, 0.501], ["Si", 0.1667, 1.0, 0.501], ["Si", 0.3333, 0.3333, 0.501], ["Si", 0.5, 0.6667, 0.501], ["Si", 0.5, 0.1667, 0.501], ["Si", 0.6667, 0.5, 0.501], ["Si", 0.8333, 0.8333, 0.501], ["Si", 0.6667, 1.0, 0.501], ["Si", 0.8333, 0.3333, 0.501], ["Si", 0.0, 0.6667, 0.501], ["Si", 0.0, 0.1667, 0.501], ["C", 0.1667, 0.6667, 0.4869], ["C", 0.3333, 0.0, 0.4869], ["C", 0.1667, 0.1667, 0.4869], ["C", 0.3333, 0.5, 0.4869], ["C", 0.5, 0.8333, 0.4869], ["C", 0.5, 0.3333, 0.4869], ["C", 0.6667, 0.6667, 0.4869], ["C", 0.8333, 0.0, 0.4869], ["C", 0.6667, 0.1667, 0.4869], ["C", 0.8333, 0.5, 0.4869], ["C", 0.0, 0.8333, 0.4869], ["C", 0.0, 0.3333, 0.4869], ["Si", 0.1667, 0.6667, 0.4446], ["Si", 0.3333, 0.0, 0.4446], ["Si", 0.1667, 0.1667, 0.4446], ["Si", 0.3333, 0.5, 0.4446], ["Si", 0.5, 0.8333, 0.4446], ["Si", 0.5, 0.3333, 0.4446], ["Si", 0.6667, 0.6667, 0.4446], ["Si", 0.8333, 0.0, 0.4446], ["Si", 0.6667, 0.1667, 0.4446], ["Si", 0.8333, 0.5, 0.4446], ["Si", 0.0, 0.8333, 0.4446], ["Si", 0.0, 0.3333, 0.4446], ["C", 1.0, 0.5, 0.4307], ["C", 0.1667, 0.8333, 0.4307], ["C", 0.0, 0.0, 0.4307], ["C", 0.1667, 0.3333, 0.4307], ["C", 0.3333, 0.6667, 0.4307], ["C", 0.3333, 0.1667, 0.4307], ["C", 0.5, 0.5, 0.4307], ["C", 0.6667, 0.8333, 0.4307], ["C", 0.5, 1.0, 0.4307], ["C", 0.6667, 0.3333, 0.4307], ["C", 0.8333, 0.6667, 0.4307], ["C", 0.8333, 0.1667, 0.4307], ["Si", 1.0, 0.5, 0.3882], ["Si", 0.1667, 0.8333, 0.3882], ["Si", 0.0, 0.0, 0.3882], ["Si", 0.1667, 0.3333, 0.3882], ["Si", 0.3333, 0.6667, 0.3882], ["Si", 0.3333, 0.1667, 0.3882], ["Si", 0.5, 0.5, 0.3882], ["Si", 0.6667, 0.8333, 0.3882], ["Si", 0.5, 1.0, 0.3882], ["Si", 0.6667, 0.3333, 0.3882], ["Si", 0.8333, 0.6667, 0.3882], ["Si", 0.8333, 0.1667, 0.3882], ["C", 0.1667, 0.6667, 0.3741], ["C", 0.3333, 0.0, 0.3741], ["C", 0.1667, 0.1667, 0.3741], ["C", 0.3333, 0.5, 0.3741], ["C", 0.5, 0.8333, 0.3741], ["C", 0.5, 0.3333, 0.3741], ["C", 0.6667, 0.6667, 0.3741], ["C", 0.8333, 0.0, 0.3741], ["C", 0.6667, 0.1667, 0.3741], ["C", 0.8333, 0.5, 0.3741], ["C", 0.0, 0.8333, 0.3741], ["C", 0.0, 0.3333, 0.3741], ["H", 0.1667, 0.6667, 0.3501], ["H", 0.3333, 0.0, 0.3501], ["H", 0.1667, 0.1667, 0.3501], ["H", 0.3333, 0.5, 0.3501], ["H", 0.5, 0.8333, 0.3501], ["H", 0.5, 0.3333, 0.3501], ["H", 0.6667, 0.6667, 0.3501], ["H", 0.8333, 0.0, 0.3501], ["H", 0.6667, 0.1667, 0.3501], ["H", 0.8333, 0.5, 0.3501], ["H", 0.0, 0.8333, 0.3501], ["H", 0.0, 0.3333, 0.3501], ["Si", 0.0013, 0.4993, 0.9983], ["Si", 0.1652, 0.8317, 0.9998], ["Si", 0.9967, 0.9983, 0.9987], ["Si", 0.1635, 0.3299, 0.9994], ["Si", 0.3317, 0.6621, 0.9996], ["Si", 0.3287, 0.1621, 0.9991], ["Si", 0.4971, 0.4977, 0.9998], ["Si", 0.6717, 0.8306, 0.0017], ["Si", 0.5036, 0.9964, 0.0002], ["Si", 0.6639, 0.3371, 0.001], ["Si", 0.8356, 0.6635, 0.0006], ["Si", 0.832, 0.1735, 0.0002], ["C", 0.1667, 0.6652, 0.0135], ["C", 0.3356, 0.9981, 0.0132], ["C", 0.1637, 0.1641, 0.0135], ["C", 0.3303, 0.4966, 0.0139], ["C", 0.5009, 0.8289, 0.0134], ["C", 0.4952, 0.3308, 0.014], ["C", 0.667, 0.6629, 0.0147], ["C", 0.8329, 0.0034, 0.0136], ["C", 0.6637, 0.1676, 0.0142], ["C", 0.8352, 0.4974, 0.0142], ["C", 0.9993, 0.8333, 0.0142], ["C", 0.0009, 0.3343, 0.0139], ["Si", 0.1663, 0.666, 0.056], ["Si", 0.3339, 0.9999, 0.056], ["Si", 0.1661, 0.1662, 0.056], ["Si", 0.3324, 0.4992, 0.0562], ["Si", 0.4998, 0.8323, 0.0563], ["Si", 0.4988, 0.3327, 0.0563], ["Si", 0.6668, 0.6659, 0.0566], ["Si", 0.8338, 0.001, 0.0562], ["Si", 0.6659, 0.1669, 0.0565], ["Si", 0.8342, 0.4996, 0.0564], ["Si", 1.0, 0.8336, 0.0562], ["Si", 0.0005, 0.3339, 0.0562], ["C", 0.1667, 0.5, 0.0704], ["C", 0.3333, 0.8333, 0.0704], ["C", 0.1667, 1.0, 0.0704], ["C", 0.3333, 0.3333, 0.0704], ["C", 0.5, 0.6667, 0.0704], ["C", 0.5, 0.1667, 0.0704], ["C", 0.6667, 0.5, 0.0704], ["C", 0.8333, 0.8333, 0.0704], ["C", 0.6667, 1.0, 0.0704], ["C", 0.8333, 0.3333, 0.0704], ["C", 0.0, 0.6667, 0.0704], ["C", 0.0, 0.1667, 0.0704], ["Si", 0.1667, 0.5, 0.1128], ["Si", 0.3333, 0.8333, 0.1128], ["Si", 0.1667, 1.0, 0.1128], ["Si", 0.3333, 0.3333, 0.1128], ["Si", 0.5, 0.6667, 0.1128], ["Si", 0.5, 0.1667, 0.1128], ["Si", 0.6667, 0.5, 0.1128], ["Si", 0.8333, 0.8333, 0.1128], ["Si", 0.6667, 1.0, 0.1128], ["Si", 0.8333, 0.3333, 0.1128], ["Si", 0.0, 0.6667, 0.1128], ["Si", 0.0, 0.1667, 0.1128], ["C", 0.1667, 0.6667, 0.1269], ["C", 0.3333, 0.0, 0.1269], ["C", 0.1667, 0.1667, 0.1269], ["C", 0.3333, 0.5, 0.1269], ["C", 0.5, 0.8333, 0.1269], ["C", 0.5, 0.3333, 0.1269], ["C", 0.6667, 0.6667, 0.1269], ["C", 0.8333, 0.0, 0.1269], ["C", 0.6667, 0.1667, 0.1269], ["C", 0.8333, 0.5, 0.1269], ["C", 0.0, 0.8333, 0.1269], ["C", 0.0, 0.3333, 0.1269], ["Si", 0.1667, 0.6667, 0.1692], ["Si", 0.3333, 0.0, 0.1692], ["Si", 0.1667, 0.1667, 0.1692], ["Si", 0.3333, 0.5, 0.1692], ["Si", 0.5, 0.8333, 0.1692], ["Si", 0.5, 0.3333, 0.1692], ["Si", 0.6667, 0.6667, 0.1692], ["Si", 0.8333, 0.0, 0.1692], ["Si", 0.6667, 0.1667, 0.1692], ["Si", 0.8333, 0.5, 0.1692], ["Si", 0.0, 0.8333, 0.1692], ["Si", 0.0, 0.3333, 0.1692], ["C", 1.0, 0.5, 0.1832], ["C", 0.1667, 0.8333, 0.1832], ["C", 0.0, 0.0, 0.1832], ["C", 0.1667, 0.3333, 0.1832], ["C", 0.3333, 0.6667, 0.1832], ["C", 0.3333, 0.1667, 0.1832], ["C", 0.5, 0.5, 0.1832], ["C", 0.6667, 0.8333, 0.1832], ["C", 0.5, 1.0, 0.1832], ["C", 0.6667, 0.3333, 0.1832], ["C", 0.8333, 0.6667, 0.1832], ["C", 0.8333, 0.1667, 0.1832], ["Si", 1.0, 0.5, 0.2256], ["Si", 0.1667, 0.8333, 0.2256], ["Si", 0.0, 0.0, 0.2256], ["Si", 0.1667, 0.3333, 0.2256], ["Si", 0.3333, 0.6667, 0.2256], ["Si", 0.3333, 0.1667, 0.2256], ["Si", 0.5, 0.5, 0.2256], ["Si", 0.6667, 0.8333, 0.2256], ["Si", 0.5, 1.0, 0.2256], ["Si", 0.6667, 0.3333, 0.2256], ["Si", 0.8333, 0.6667, 0.2256], ["Si", 0.8333, 0.1667, 0.2256], ["C", 0.1667, 0.6667, 0.2397], ["C", 0.3333, 0.0, 0.2397], ["C", 0.1667, 0.1667, 0.2397], ["C", 0.3333, 0.5, 0.2397], ["C", 0.5, 0.8333, 0.2397], ["C", 0.5, 0.3333, 0.2397], ["C", 0.6667, 0.6667, 0.2397], ["C", 0.8333, 0.0, 0.2397], ["C", 0.6667, 0.1667, 0.2397], ["C", 0.8333, 0.5, 0.2397], ["C", 0.0, 0.8333, 0.2397], ["C", 0.0, 0.3333, 0.2397], ["H", 0.1667, 0.6667, 0.2637], ["H", 0.3333, 0.0, 0.2637], ["H", 0.1667, 0.1667, 0.2637], ["H", 0.3333, 0.5, 0.2637], ["H", 0.5, 0.8333, 0.2637], ["H", 0.5, 0.3333, 0.2637], ["H", 0.6667, 0.6667, 0.2637], ["H", 0.8333, 0.0, 0.2637], ["H", 0.6667, 0.1667, 0.2637], ["H", 0.8333, 0.5, 0.2637], ["H", 0.0, 0.8333, 0.2637], ["H", 0.0, 0.3333, 0.2637], ["O", 0.3326, 0.6567, 0.9622], ["Zr", 0.6358, 0.1898, 0.9378], ["O", 0.8322, 0.5486, 0.7914], ["O", 0.7341, 0.7496, 0.695], ["N", 0.4904, 0.4633, 0.6553], ["O", 0.9002, 0.1974, 0.7002], ["O", 0.5164, 0.5958, 0.7194], ["O", 0.6932, 0.829, 0.9644], ["O", 0.2275, 0.3783, 0.7809], ["O", 0.2935, 0.3177, 0.9025], ["O", 0.3734, 0.5421, 0.8481], ["O", 0.9758, 0.2275, 0.8836], ["Zr", 0.574, 0.8631, 0.9298], ["Zr", 0.1573, 0.9844, 0.9364], ["Zr", 0.4618, 0.281, 0.8813], ["N", 0.6178, 0.4895, 0.8934], ["N", 0.9832, 0.9894, 0.9601], ["O", 0.6097, 0.2358, 0.8576], ["B", 0.716, 0.9241, 0.8165], ["B", 0.5706, 0.1189, 0.7765], ["O", 0.9469, 0.2355, 0.7615], ["Zr", 0.1285, 0.6723, 0.6839], ["N", 0.6601, 0.35, 0.6529], ["Zr", 0.077, 0.9366, 0.7367], ["O", 0.5356, 0.9961, 0.9629], ["O", 0.8005, 0.0127, 0.9274], ["Zr", 0.7581, 0.7135, 0.7971], ["Zr", 0.1427, 0.4435, 0.7485], ["B", 0.7435, 0.7553, 0.6646], ["O", 0.8202, 0.9579, 0.7932], ["Zr", 0.486, 0.8663, 0.6758], ["O", 0.9346, 0.0068, 0.7243], ["B", 0.8752, 0.8672, 0.8953], ["O", 0.1278, 0.0718, 0.7719], ["O", 0.5231, 0.6669, 0.9108], ["O", 0.0198, 0.971, 0.8951], ["N", 0.6568, 0.1906, 0.7116], ["O", 0.4525, 0.133, 0.9145], ["O", 0.0875, 0.1198, 0.8369], ["Zr", 0.8205, 0.3174, 0.6762], ["N", 0.5948, 0.8591, 0.7164], ["N", 0.1687, 0.854, 0.6543], ["O", 0.078, 0.3567, 0.8279], ["N", 0.5896, 0.2363, 0.7886], ["B", 0.5691, 0.2388, 0.7047], ["O", 0.7316, 0.0358, 0.8343], ["O", 0.9571, 0.8031, 0.8206], ["O", 0.817, 0.6997, 0.6501], ["N", 0.1652, 0.332, 0.6544], ["O", 0.8186, 0.8051, 0.9228], ["Zr", 0.3705, 0.8169, 0.7441], ["B", 0.022, 0.4469, 0.8317], ["O", 0.8278, 0.2056, 0.9643], ["Zr", 0.5862, 0.6342, 0.865], ["O", 0.0137, 0.5024, 0.9612], ["O", 0.2968, 0.1248, 0.6499], ["B", 0.2196, 0.7344, 0.84], ["Zr", 0.6677, 0.5837, 0.9354], ["O", 0.305, 0.1433, 0.9629], ["O", 0.1706, 0.0285, 0.6943], ["O", 0.3653, 0.3083, 0.8463], ["Zr", 0.0881, 0.9462, 0.8527], ["Zr", 0.0638, 0.7201, 0.7953], ["O", 0.2196, 0.8589, 0.7612], ["Zr", 0.6928, 0.3822, 0.8206], ["Zr", 0.0468, 0.1699, 0.794], ["N", 0.4901, 0.496, 0.9617], ["B", 0.5828, 0.5496, 0.7424], ["B", 0.5503, 0.3758, 0.6661], ["O", 0.0409, 0.5542, 0.7633], ["Zr", 0.2023, 0.3331, 0.8621], ["Zr", 0.1664, 0.6771, 0.9325], ["O", 0.6742, 0.5043, 0.7325], ["O", 0.8295, 0.644, 0.9646], ["Zr", 0.3258, 0.4787, 0.9327], ["N", 0.5659, 0.5779, 0.7725], ["O", 0.8309, 0.1805, 0.6475], ["O", 0.92, 0.7659, 0.7608], ["O", 0.7982, 0.8184, 0.87], ["N", 0.156, 0.4895, 0.9114], ["N", 0.3373, 0.6698, 0.6561], ["Zr", 0.324, 0.4816, 0.6813], ["O", 0.3272, 0.6544, 0.7723], ["O", 0.9962, 0.5088, 0.6511], ["Zr", 0.7743, 0.1778, 0.8678], ["O", 0.3343, 0.768, 0.8576], ["O", 0.1965, 0.3353, 0.7141], ["O", 0.6028, 0.0118, 0.8948], ["O", 0.4958, 0.2986, 0.6946], ["O", 0.6682, 0.8182, 0.6502], ["O", 0.1567, 0.3329, 0.9617], ["Zr", 0.7874, 0.0751, 0.7335], ["Zr", 0.9841, 0.3021, 0.9279], ["N", 0.1601, 0.8302, 0.9618], ["O", 0.5613, 0.0041, 0.7636], ["O", 0.8727, 0.374, 0.838], ["O", 0.2477, 0.6077, 0.715], ["O", 0.9868, 0.0147, 0.6501], ["N", 0.1026, 0.6011, 0.8289], ["O", 0.374, 0.8161, 0.9185], ["O", 0.6548, 0.3458, 0.9638], ["O", 0.6488, 0.5451, 0.8308], ["O", 0.5184, 0.0194, 0.6483], ["B", 0.6171, 0.7402, 0.7107], ["O", 0.0272, 0.7408, 0.7124], ["Zr", 0.3774, 0.9382, 0.884], ["Zr", 0.0578, 0.1549, 0.6845], ["Zr", 0.4167, 0.5777, 0.8013], ["O", 0.2888, 0.0582, 0.8693], ["O", 0.947, 0.4757, 0.7066], ["O", 0.8006, 0.2954, 0.9096], ["Zr", 0.8821, 0.5681, 0.7392], ["B", 0.8432, 0.9289, 0.9449], ["N", 0.6113, 0.7691, 0.8199], ["B", 0.2112, 0.9972, 0.6661], ["O", 0.2119, 0.8558, 0.8287], ["O", 0.3357, 0.8688, 0.7022], ["O", 0.1561, 0.8232, 0.9019]]}, "structure_after_r2scan": {"lattice_angstrom": [[9.228, 5.328, 0.0], [-9.228, 5.328, 0.0], [0.0, 0.0, 44.644]], "sites_fractional": [["Si", 0.9994, 0.5034, 0.6136], ["Si", 0.1666, 0.8374, 0.6153], ["Si", 0.9967, 0.0034, 0.6135], ["Si", 0.1647, 0.3329, 0.6154], ["Si", 0.332, 0.666, 0.6159], ["Si", 0.3257, 0.1588, 0.6132], ["Si", 0.4965, 0.4925, 0.6158], ["Si", 0.6659, 0.831, 0.6119], ["Si", 0.5023, 0.0073, 0.6118], ["Si", 0.6643, 0.3374, 0.6142], ["Si", 0.8308, 0.6731, 0.6135], ["Si", 0.8312, 0.1694, 0.6117], ["C", 0.1672, 0.6694, 0.6011], ["C", 0.3321, 0.9986, 0.5988], ["C", 0.1642, 0.1677, 0.5996], ["C", 0.3332, 0.5003, 0.6014], ["C", 0.4992, 0.8342, 0.6007], ["C", 0.4945, 0.3286, 0.6001], ["C", 0.6612, 0.6626, 0.5994], ["C", 0.8298, 1.0, 0.5992], ["C", 0.667, 0.1727, 0.5985], ["C", 0.8328, 0.5049, 0.6005], ["C", 0.9996, 0.8366, 0.6002], ["C", 0.0007, 0.3366, 0.5997], ["Si", 0.167, 0.6673, 0.5581], ["Si", 0.3328, 0.9996, 0.5571], ["Si", 0.1663, 0.1671, 0.5575], ["Si", 0.3335, 0.5, 0.5583], ["Si", 0.4994, 0.8328, 0.5576], ["Si", 0.4987, 0.3322, 0.5577], ["Si", 0.6651, 0.6651, 0.5573], ["Si", 0.8328, 0.9998, 0.557], ["Si", 0.6666, 0.1683, 0.5569], ["Si", 0.8332, 0.501, 0.5578], ["Si", 0.0002, 0.8339, 0.5577], ["Si", 0.0008, 0.3343, 0.5575], ["C", 0.1667, 0.5, 0.5435], ["C", 0.3333, 0.8333, 0.5435], ["C", 0.1667, 1.0, 0.5435], ["C", 0.3333, 0.3333, 0.5435], ["C", 0.5, 0.6667, 0.5435], ["C", 0.5, 0.1667, 0.5435], ["C", 0.6667, 0.5, 0.5435], ["C", 0.8333, 0.8333, 0.5435], ["C", 0.6667, 1.0, 0.5435], ["C", 0.8333, 0.3333, 0.5435], ["C", 0.0, 0.6667, 0.5435], ["C", 0.0, 0.1667, 0.5435], ["Si", 0.1667, 0.5, 0.501], ["Si", 0.3333, 0.8333, 0.501], ["Si", 0.1667, 1.0, 0.501], ["Si", 0.3333, 0.3333, 0.501], ["Si", 0.5, 0.6667, 0.501], ["Si", 0.5, 0.1667, 0.501], ["Si", 0.6667, 0.5, 0.501], ["Si", 0.8333, 0.8333, 0.501], ["Si", 0.6667, 1.0, 0.501], ["Si", 0.8333, 0.3333, 0.501], ["Si", 0.0, 0.6667, 0.501], ["Si", 0.0, 0.1667, 0.501], ["C", 0.1667, 0.6667, 0.4869], ["C", 0.3333, 0.0, 0.4869], ["C", 0.1667, 0.1667, 0.4869], ["C", 0.3333, 0.5, 0.4869], ["C", 0.5, 0.8333, 0.4869], ["C", 0.5, 0.3333, 0.4869], ["C", 0.6667, 0.6667, 0.4869], ["C", 0.8333, 0.0, 0.4869], ["C", 0.6667, 0.1667, 0.4869], ["C", 0.8333, 0.5, 0.4869], ["C", 0.0, 0.8333, 0.4869], ["C", 0.0, 0.3333, 0.4869], ["Si", 0.1667, 0.6667, 0.4446], ["Si", 0.3333, 0.0, 0.4446], ["Si", 0.1667, 0.1667, 0.4446], ["Si", 0.3333, 0.5, 0.4446], ["Si", 0.5, 0.8333, 0.4446], ["Si", 0.5, 0.3333, 0.4446], ["Si", 0.6667, 0.6667, 0.4446], ["Si", 0.8333, 0.0, 0.4446], ["Si", 0.6667, 0.1667, 0.4446], ["Si", 0.8333, 0.5, 0.4446], ["Si", 0.0, 0.8333, 0.4446], ["Si", 0.0, 0.3333, 0.4446], ["C", 1.0, 0.5, 0.4307], ["C", 0.1667, 0.8333, 0.4307], ["C", 0.0, 0.0, 0.4307], ["C", 0.1667, 0.3333, 0.4307], ["C", 0.3333, 0.6667, 0.4307], ["C", 0.3333, 0.1667, 0.4307], ["C", 0.5, 0.5, 0.4307], ["C", 0.6667, 0.8333, 0.4307], ["C", 0.5, 1.0, 0.4307], ["C", 0.6667, 0.3333, 0.4307], ["C", 0.8333, 0.6667, 0.4307], ["C", 0.8333, 0.1667, 0.4307], ["Si", 1.0, 0.5, 0.3882], ["Si", 0.1667, 0.8333, 0.3882], ["Si", 0.0, 0.0, 0.3882], ["Si", 0.1667, 0.3333, 0.3882], ["Si", 0.3333, 0.6667, 0.3882], ["Si", 0.3333, 0.1667, 0.3882], ["Si", 0.5, 0.5, 0.3882], ["Si", 0.6667, 0.8333, 0.3882], ["Si", 0.5, 1.0, 0.3882], ["Si", 0.6667, 0.3333, 0.3882], ["Si", 0.8333, 0.6667, 0.3882], ["Si", 0.8333, 0.1667, 0.3882], ["C", 0.1667, 0.6667, 0.3741], ["C", 0.3333, 0.0, 0.3741], ["C", 0.1667, 0.1667, 0.3741], ["C", 0.3333, 0.5, 0.3741], ["C", 0.5, 0.8333, 0.3741], ["C", 0.5, 0.3333, 0.3741], ["C", 0.6667, 0.6667, 0.3741], ["C", 0.8333, 0.0, 0.3741], ["C", 0.6667, 0.1667, 0.3741], ["C", 0.8333, 0.5, 0.3741], ["C", 0.0, 0.8333, 0.3741], ["C", 0.0, 0.3333, 0.3741], ["H", 0.1667, 0.6667, 0.3501], ["H", 0.3333, 0.0, 0.3501], ["H", 0.1667, 0.1667, 0.3501], ["H", 0.3333, 0.5, 0.3501], ["H", 0.5, 0.8333, 0.3501], ["H", 0.5, 0.3333, 0.3501], ["H", 0.6667, 0.6667, 0.3501], ["H", 0.8333, 0.0, 0.3501], ["H", 0.6667, 0.1667, 0.3501], ["H", 0.8333, 0.5, 0.3501], ["H", 0.0, 0.8333, 0.3501], ["H", 0.0, 0.3333, 0.3501], ["Si", 0.0035, 0.4989, 0.9979], ["Si", 0.1702, 0.832, 0.0], ["Si", 0.0029, 0.9985, 0.9979], ["Si", 0.1656, 0.3293, 0.9998], ["Si", 0.3325, 0.6603, 0.0001], ["Si", 0.3341, 0.1633, 0.0003], ["Si", 0.5001, 0.4974, 0.0005], ["Si", 0.6678, 0.8273, 0.0013], ["Si", 0.5068, 0.9961, 0.9999], ["Si", 0.6658, 0.3366, 0.0016], ["Si", 0.8378, 0.6648, 0.0006], ["Si", 0.8332, 0.1735, 0.0004], ["C", 0.1676, 0.664, 0.0137], ["C", 0.339, 0.9982, 0.0137], ["C", 0.1669, 0.1642, 0.0135], ["C", 0.3323, 0.4958, 0.0142], ["C", 0.5004, 0.8282, 0.0138], ["C", 0.4984, 0.3312, 0.0148], ["C", 0.6695, 0.6635, 0.0149], ["C", 0.8347, 0.0018, 0.012], ["C", 0.6655, 0.1672, 0.0146], ["C", 0.8375, 0.4982, 0.0139], ["C", 0.0028, 0.8337, 0.0138], ["C", 0.0027, 0.334, 0.0139], ["Si", 0.1663, 0.6657, 0.056], ["Si", 0.3347, 0.9997, 0.0561], ["Si", 0.1663, 0.1661, 0.056], ["Si", 0.3327, 0.4989, 0.0564], ["Si", 0.4993, 0.8323, 0.0564], ["Si", 0.4993, 0.3328, 0.0567], ["Si", 0.667, 0.6658, 0.0567], ["Si", 0.8342, 0.0006, 0.0557], ["Si", 0.6659, 0.1667, 0.0566], ["Si", 0.8347, 0.4997, 0.0563], ["Si", 0.0005, 0.8337, 0.056], ["Si", 0.0007, 0.334, 0.0562], ["C", 0.1667, 0.5, 0.0704], ["C", 0.3333, 0.8333, 0.0704], ["C", 0.1667, 1.0, 0.0704], ["C", 0.3333, 0.3333, 0.0704], ["C", 0.5, 0.6667, 0.0704], ["C", 0.5, 0.1667, 0.0704], ["C", 0.6667, 0.5, 0.0704], ["C", 0.8333, 0.8333, 0.0704], ["C", 0.6667, 1.0, 0.0704], ["C", 0.8333, 0.3333, 0.0704], ["C", 0.0, 0.6667, 0.0704], ["C", 0.0, 0.1667, 0.0704], ["Si", 0.1667, 0.5, 0.1128], ["Si", 0.3333, 0.8333, 0.1128], ["Si", 0.1667, 1.0, 0.1128], ["Si", 0.3333, 0.3333, 0.1128], ["Si", 0.5, 0.6667, 0.1128], ["Si", 0.5, 0.1667, 0.1128], ["Si", 0.6667, 0.5, 0.1128], ["Si", 0.8333, 0.8333, 0.1128], ["Si", 0.6667, 1.0, 0.1128], ["Si", 0.8333, 0.3333, 0.1128], ["Si", 0.0, 0.6667, 0.1128], ["Si", 0.0, 0.1667, 0.1128], ["C", 0.1667, 0.6667, 0.1269], ["C", 0.3333, 0.0, 0.1269], ["C", 0.1667, 0.1667, 0.1269], ["C", 0.3333, 0.5, 0.1269], ["C", 0.5, 0.8333, 0.1269], ["C", 0.5, 0.3333, 0.1269], ["C", 0.6667, 0.6667, 0.1269], ["C", 0.8333, 0.0, 0.1269], ["C", 0.6667, 0.1667, 0.1269], ["C", 0.8333, 0.5, 0.1269], ["C", 0.0, 0.8333, 0.1269], ["C", 0.0, 0.3333, 0.1269], ["Si", 0.1667, 0.6667, 0.1692], ["Si", 0.3333, 0.0, 0.1692], ["Si", 0.1667, 0.1667, 0.1692], ["Si", 0.3333, 0.5, 0.1692], ["Si", 0.5, 0.8333, 0.1692], ["Si", 0.5, 0.3333, 0.1692], ["Si", 0.6667, 0.6667, 0.1692], ["Si", 0.8333, 0.0, 0.1692], ["Si", 0.6667, 0.1667, 0.1692], ["Si", 0.8333, 0.5, 0.1692], ["Si", 0.0, 0.8333, 0.1692], ["Si", 0.0, 0.3333, 0.1692], ["C", 1.0, 0.5, 0.1832], ["C", 0.1667, 0.8333, 0.1832], ["C", 0.0, 0.0, 0.1832], ["C", 0.1667, 0.3333, 0.1832], ["C", 0.3333, 0.6667, 0.1832], ["C", 0.3333, 0.1667, 0.1832], ["C", 0.5, 0.5, 0.1832], ["C", 0.6667, 0.8333, 0.1832], ["C", 0.5, 1.0, 0.1832], ["C", 0.6667, 0.3333, 0.1832], ["C", 0.8333, 0.6667, 0.1832], ["C", 0.8333, 0.1667, 0.1832], ["Si", 1.0, 0.5, 0.2256], ["Si", 0.1667, 0.8333, 0.2256], ["Si", 0.0, 0.0, 0.2256], ["Si", 0.1667, 0.3333, 0.2256], ["Si", 0.3333, 0.6667, 0.2256], ["Si", 0.3333, 0.1667, 0.2256], ["Si", 0.5, 0.5, 0.2256], ["Si", 0.6667, 0.8333, 0.2256], ["Si", 0.5, 1.0, 0.2256], ["Si", 0.6667, 0.3333, 0.2256], ["Si", 0.8333, 0.6667, 0.2256], ["Si", 0.8333, 0.1667, 0.2256], ["C", 0.1667, 0.6667, 0.2397], ["C", 0.3333, 0.0, 0.2397], ["C", 0.1667, 0.1667, 0.2397], ["C", 0.3333, 0.5, 0.2397], ["C", 0.5, 0.8333, 0.2397], ["C", 0.5, 0.3333, 0.2397], ["C", 0.6667, 0.6667, 0.2397], ["C", 0.8333, 0.0, 0.2397], ["C", 0.6667, 0.1667, 0.2397], ["C", 0.8333, 0.5, 0.2397], ["C", 0.0, 0.8333, 0.2397], ["C", 0.0, 0.3333, 0.2397], ["H", 0.1667, 0.6667, 0.2637], ["H", 0.3333, 0.0, 0.2637], ["H", 0.1667, 0.1667, 0.2637], ["H", 0.3333, 0.5, 0.2637], ["H", 0.5, 0.8333, 0.2637], ["H", 0.5, 0.3333, 0.2637], ["H", 0.6667, 0.6667, 0.2637], ["H", 0.8333, 0.0, 0.2637], ["H", 0.6667, 0.1667, 0.2637], ["H", 0.8333, 0.5, 0.2637], ["H", 0.0, 0.8333, 0.2637], ["H", 0.0, 0.3333, 0.2637], ["O", 0.3254, 0.6431, 0.9631], ["Zr", 0.6415, 0.1932, 0.9388], ["O", 0.8382, 0.55, 0.79], ["O", 0.7339, 0.7469, 0.6948], ["N", 0.492, 0.4641, 0.6549], ["O", 0.9032, 0.1995, 0.7001], ["O", 0.5182, 0.5997, 0.7207], ["O", 0.6628, 0.808, 0.9647], ["O", 0.2347, 0.385, 0.78], ["O", 0.2919, 0.3029, 0.904], ["O", 0.3762, 0.5503, 0.8477], ["O", 0.9839, 0.2353, 0.8831], ["Zr", 0.605, 0.8713, 0.9282], ["Zr", 0.1906, 0.9906, 0.9361], ["Zr", 0.468, 0.2788, 0.8827], ["N", 0.6202, 0.4854, 0.8957], ["N", 0.0119, 0.9932, 0.9589], ["O", 0.6259, 0.25, 0.858], ["B", 0.7248, 0.93, 0.8168], ["B", 0.5809, 0.1209, 0.7769], ["O", 0.9538, 0.2382, 0.7612], ["Zr", 0.1315, 0.6734, 0.6836], ["N", 0.6608, 0.3501, 0.653], ["Zr", 0.0823, 0.9376, 0.7361], ["O", 0.5454, 0.9989, 0.9628], ["O", 0.847, 0.051, 0.9291], ["Zr", 0.7677, 0.7204, 0.7978], ["Zr", 0.1462, 0.4456, 0.7475], ["B", 0.744, 0.7539, 0.6645], ["O", 0.8334, 0.9635, 0.7946], ["Zr", 0.4923, 0.8661, 0.6741], ["O", 0.937, 0.0073, 0.724], ["B", 0.8788, 0.862, 0.892], ["O", 0.1321, 0.0733, 0.7717], ["O", 0.533, 0.6659, 0.911], ["O", 0.0254, 0.9497, 0.8896], ["N", 0.6607, 0.1975, 0.7121], ["O", 0.4489, 0.1226, 0.9155], ["O", 0.1146, 0.1395, 0.8363], ["Zr", 0.8228, 0.3187, 0.6762], ["N", 0.5986, 0.8624, 0.7155], ["N", 0.1698, 0.8536, 0.6541], ["O", 0.0886, 0.3632, 0.8282], ["N", 0.5924, 0.2361, 0.7889], ["B", 0.5716, 0.2439, 0.7051], ["O", 0.7417, 0.0419, 0.8347], ["O", 0.97, 0.8061, 0.8199], ["O", 0.8174, 0.6984, 0.65], ["N", 0.1653, 0.3312, 0.6542], ["O", 0.8257, 0.8295, 0.9214], ["Zr", 0.3824, 0.8247, 0.7425], ["B", 0.0344, 0.4551, 0.8307], ["O", 0.8276, 0.2139, 0.9649], ["Zr", 0.5821, 0.6161, 0.8655], ["O", 0.0201, 0.503, 0.9604], ["O", 0.297, 0.1246, 0.6496], ["B", 0.2341, 0.7434, 0.8367], ["Zr", 0.672, 0.5961, 0.9366], ["O", 0.3231, 0.1484, 0.964], ["O", 0.1725, 0.0281, 0.6939], ["O", 0.3872, 0.331, 0.8495], ["Zr", 0.1183, 0.9628, 0.848], ["Zr", 0.0729, 0.7225, 0.7928], ["O", 0.2269, 0.8643, 0.7585], ["Zr", 0.7034, 0.3881, 0.8197], ["Zr", 0.0601, 0.1798, 0.7937], ["N", 0.4958, 0.4935, 0.9624], ["B", 0.5857, 0.5525, 0.7432], ["B", 0.5517, 0.3768, 0.6659], ["O", 0.044, 0.5542, 0.7624], ["Zr", 0.2103, 0.3478, 0.8644], ["Zr", 0.1865, 0.6781, 0.9331], ["O", 0.674, 0.5041, 0.7331], ["O", 0.8364, 0.6536, 0.9643], ["Zr", 0.331, 0.4696, 0.9339], ["N", 0.574, 0.5841, 0.7734], ["O", 0.829, 0.1786, 0.6477], ["O", 0.9261, 0.7677, 0.7605], ["O", 0.785, 0.8038, 0.8695], ["N", 0.1717, 0.486, 0.9099], ["N", 0.3366, 0.6682, 0.6557], ["Zr", 0.3246, 0.4804, 0.6805], ["O", 0.3319, 0.6654, 0.7719], ["O", 0.9964, 0.5087, 0.6509], ["Zr", 0.7868, 0.1905, 0.8671], ["O", 0.347, 0.7805, 0.8552], ["O", 0.1992, 0.3356, 0.7132], ["O", 0.6237, 0.0231, 0.8951], ["O", 0.4976, 0.3027, 0.6946], ["O", 0.6681, 0.8168, 0.6502], ["O", 0.1571, 0.3288, 0.962], ["Zr", 0.7921, 0.0775, 0.7334], ["Zr", 0.9874, 0.3068, 0.9288], ["N", 0.1787, 0.8335, 0.9619], ["O", 0.575, 0.0084, 0.7635], ["O", 0.8849, 0.3831, 0.8367], ["O", 0.251, 0.6087, 0.7144], ["O", 0.9875, 0.014, 0.6499], ["N", 0.1148, 0.6083, 0.8273], ["O", 0.3991, 0.812, 0.9187], ["O", 0.6558, 0.3448, 0.9645], ["O", 0.6671, 0.553, 0.8315], ["O", 0.5171, 0.0209, 0.6482], ["B", 0.6197, 0.7415, 0.7109], ["O", 0.0286, 0.7402, 0.712], ["Zr", 0.3973, 0.9373, 0.8848], ["Zr", 0.0583, 0.1541, 0.6842], ["Zr", 0.4245, 0.594, 0.8009], ["O", 0.3139, 0.0584, 0.866], ["O", 0.9512, 0.4761, 0.7066], ["O", 0.8066, 0.2999, 0.91], ["Zr", 0.8816, 0.5668, 0.7387], ["B", 0.8997, 0.9667, 0.9391], ["N", 0.6166, 0.7759, 0.8188], ["B", 0.2127, 0.9964, 0.6657], ["O", 0.2292, 0.8624, 0.8231], ["O", 0.3411, 0.8677, 0.7007], ["O", 0.1856, 0.8312, 0.9032]]}, "definitions": "The barrier for holes is the channel's valence edge less the insulator's, and that for electrons is the insulator's conduction edge less the channel's. By our own rule, the glass's valence edge passes over one filled level for every 20 anions, which in oxides usually puts it 0.2 to 0.7 eV under the highest, and with nitrogen can put it further. Its conduction edge passes over up to as many empty levels that are spread over fewer than ten atoms.", "run_times": ["r²SCAN and HSE06 on the channel's crystal (8 atoms): 8 s on 16 vCPUs (Intel Xeon).", "melt, quench and vibrations of the glass with PET-MAD, 6 runs (107 atoms): 848 to 1,834 s each on 4 vCPUs (AMD EPYC, Intel Xeon).", "r²SCAN relaxation of the glass in the DFT code, 6 runs (107 atoms): 286 to 743 s each on 16 vCPUs (Intel Xeon).", "levels of the glass in the DFT code, once with HSE06 and twice with dielectric-dependent PBE0, 6 runs (107 atoms): 267 to 460 s each on 16 vCPUs (Intel Xeon).", "melt and quench of the insulator on the channel with PET-MAD, 10 runs (286 atoms): 586 to 2,228 s each on 16 vCPUs (AMD EPYC, Intel Xeon).", "r²SCAN relaxation of the stack in the DFT code, 10 runs (382 atoms): 258 to 573 s each on 16 vCPUs (Intel Xeon)."]}